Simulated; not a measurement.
{"material": "GaSe-type In₂SSe (Se–In–In–S from the bottom) on InSe, antiparallel", "series": ["One layer on InSe, antiparallel, on a common lattice: the upper layer changes", "GaSe-type In₂SSe (Se–In–In–S from the bottom) on one layer, antiparallel, on a common lattice: the lower layer changes"], "method": "Plane-wave PAW DFT in VASP, with static nuclei and a dipole correction, for a free-standing stack. It's relaxed in r²SCAN+rVV10 at 380 eV and 12×12 k-points, and again in each of rev-vdW-DF2, optB86b-vdW and LDA, on that method's own lattice. The layers are strained to one lattice, at which their tensions cancel, so there is no moiré. HSE06-D3(BJ) gives single points on the r²SCAN+rVV10 structures, at 350 eV and 6×6 k-points. Levels are generalised Kohn–Sham ones, on the mesh and the lines of symmetry, or for HSE06 on its mesh and at the main method's edges and valleys. Spin–orbit coupling is left out unless it's named, and starts with spin were tried in r²SCAN+rVV10. Each layer's type of structure is assumed, and it may never have been made in that form. The whole upper layer is shifted along the cell's long diagonal, and at each shift only its mean place in the plane is held. Each stacking keeps its symmetry, which in the hollows is threefold. Barriers and stresses are read from a Fourier series through those energies and slopes. Real bilayers switch by moving their walls, so the barrier gives no coercive field. The FFT grids are set by hand, so that compared runs share them, and VASP warns wherever one is under its accurate size.", "definitions": "In the eclipsed stacking the facing anions lie over each other, and the hollow ones are a third and two thirds of the cell's long diagonal from it. A stacking's letters are its planes' sites from the bottom, with capitals for the anions and a space between layers. Two layers are parallel if the sites run the same way from the first plane of each to its second. The binding energy is against the layers alone on the same lattice, per area of one interface, and a spacing is between the facing planes of atoms. The potential's step is the electrostatic potential in the vacuum above less that below, and so is positive where the dipole points up. An electron's vacuum level is that much higher below than above. The polarisation is the dipole per area, which is ε₀ times the step. The moved electrons are those that cross the middle of a gap as the layers are put together.", "known_errors": ["Against measurements, r²SCAN+rVV10's mean absolute error, as a share of their mean, is 16% for the steps of BN's and four dichalcogenides' parallel stacks of 2 to 6 layers (chiefly Wang et al., arXiv:2108.07659, and Cao et al., arXiv:2407.20303; 14 values, mostly too low; 18% in changes between like cases, with 13 of 16 the right way; mark met); 2.8% for a BN bilayer's steps up to 1.7 GPa (arXiv:2609.30491; 5 values, mostly too high; 13% in changes between like cases, with 10 of 10 the right way; mark met); 6% for the splittings at K between the layers of WSe₂ (2 values; 36% in changes between like cases, with 1 of 1 the right way; mark met); 7% for bilayers' shear modes (10 values, mostly too low; 29% in changes between like cases, with 4 of 4 the right way; mark met); 6% for their breathing modes (7 values, mostly too low; 48% in changes between like cases, with 5 of 5 the right way; mark met); 51% for a shear wall's width in WS₂ (Weston et al., arXiv:1911.12664, who don't define it; 1 value, too high; mark missed); 0.3% for hexagonal layers' lattice constants, against their bulk crystals' (11 values, mostly too high; 2.2% in changes between like cases, with 53 of 53 the right way; mark met); 1.6% for the distances between layers' middles, against their bulk crystals' (13 values, mostly too high; 3.4% in changes between like cases, with 67 of 67 the right way; mark met). The marks are our own, and were set beforehand.", "Barriers and binding energies weren't checked against measurements. In an early sample of these bilayers, the bridge's energy differs from the RPA's by 6% (40 cases, and 30% at worst) in r²SCAN+rVV10, and by 77% (40 cases, mostly above, and 124% at worst) in HSE06-D3(BJ). Neither the RPA nor HSE06-D3(BJ) has its own spacings, on which that energy depends steeply.", "The LDA has no long-range dispersion. Its binding energies in an early sample of bilayers differ from r²SCAN+rVV10's by 34% (144 cases, mostly below, and 50% at worst).", "In an early sample, Quantum ESPRESSO differs from VASP by 7% (47 cases, mostly below, and at worst −9.9 against +1.9 mV) in the step, and 11% (56 cases, mostly below, and 18% at worst) in the bridge's energy. Each such percentage is the sum of the differences' sizes over the sum of the values'. A later case can differ by more than the sample's worst.", "A Janus layer's own step differs between the codes through Quantum ESPRESSO's potentials, which were made for PBE. In one MoSSe layer its step is 11% under VASP's with PseudoDojo's and 5% over with SG15's, while harder potentials move VASP's by under 2%.", "Band edges and gaps weren't checked against measurements. These methods' gaps, HSE06's included, are usually under a free layer's quasiparticle gap."], "layers_from_the_bottom": [{"layer": "InSe", "structure": "of GaSe's type", "r²SCAN+rVV10": {"own_lattice_constant_A": 4.005, "strain_percent": -0.97, "size_of_its_own_step_V": 0.0}}, {"layer": "GaSe-type In₂SSe (Se–In–In–S from the bottom)", "structure": "of GaSe's type", "r²SCAN+rVV10": {"own_lattice_constant_A": 3.93, "strain_percent": 0.93, "size_of_its_own_step_V": 0.169}}], "symmetry": "The two hollow stackings aren't related by symmetry, so they can differ in energy, and their dipoles needn't be opposite.", "lattice_constant_A": {"r²SCAN+rVV10": 3.966, "rev-vdW-DF2": 3.995, "optB86b-vdW": 3.982, "LDA": 3.913}, "binding_energy_in_the_lower_hollow_meV_per_A2": {"r²SCAN+rVV10": 14.81, "LDA": 10.21}, "stackings": {"first hollow": {"sites": "AbbA BaaB", "spacing_A": {"r²SCAN+rVV10": 3.177, "rev-vdW-DF2": 3.083, "optB86b-vdW": 3.081, "LDA": 2.958}, "potential's_step_mV": {"r²SCAN+rVV10": -174.4, "rev-vdW-DF2": -231.0, "optB86b-vdW": -231.0, "LDA": -200.0, "HSE06-D3(BJ)": -182.2}, "upward_force_left_on_the_upper_layer_eV_per_A_per_cell": {"HSE06-D3(BJ)": -0.093}, "electrons_moved_up_1e12_per_cm2": {"r²SCAN+rVV10": [0.12]}, "shear_mode_of_rigid_layers_per_cm": {"r²SCAN+rVV10": 12.3, "optB86b-vdW": 12.1, "LDA": 12.7}, "breathing_mode_of_rigid_layers_per_cm": {"r²SCAN+rVV10": 24.1, "rev-vdW-DF2": 24.6, "optB86b-vdW": 24.7, "LDA": 26.1}, "gap_eV": {"r²SCAN+rVV10": 1.591, "rev-vdW-DF2": 1.023, "rev-vdW-DF2 with spin–orbit coupling": 1.0, "optB86b-vdW": 1.098, "LDA": 1.138, "HSE06": 1.955}, "valence_and_conduction_edges_against_the_vacuum_above_eV": {"r²SCAN+rVV10": [-6.195, -4.604], "rev-vdW-DF2": [-6.142, -5.12], "rev-vdW-DF2 with spin–orbit coupling": [-6.116, -5.116], "optB86b-vdW": [-6.119, -5.021], "LDA": [-6.068, -4.93], "HSE06": [-6.43, -4.476]}, "their_places": {"r²SCAN+rVV10": ["0.19 of the way from Γ to K, with 49% and 51% on the layers from the bottom", "Γ, with 34% and 66% on the layers from the bottom"], "rev-vdW-DF2 with spin–orbit coupling": ["0.19 of the way from Γ to K, with 48% and 52% on the layers from the bottom", "Γ, with 41% and 59% on the layers from the bottom"], "HSE06": ["0.19 of the way from Γ to K, with 50% and 50% on the layers from the bottom", "Γ, with 34% and 66% on the layers from the bottom"]}}, "second hollow": {"sites": "AbbA CbbC", "energy_over_the_first_hollow_meV_per_cell": {"r²SCAN+rVV10": 1.94, "LDA": -4.1, "HSE06-D3(BJ)": -8.0}, "spacing_A": {"r²SCAN+rVV10": 3.116, "rev-vdW-DF2": 2.974, "optB86b-vdW": 2.985, "LDA": 2.833}, "potential's_step_mV": {"r²SCAN+rVV10": -174.8, "rev-vdW-DF2": -231.5, "optB86b-vdW": -231.4, "LDA": -200.7, "HSE06-D3(BJ)": -182.1}, "upward_force_left_on_the_upper_layer_eV_per_A_per_cell": {"HSE06-D3(BJ)": -0.095}, "electrons_moved_up_1e12_per_cm2": {"r²SCAN+rVV10": [0.1]}, "shear_mode_of_rigid_layers_per_cm": {"r²SCAN+rVV10": 13.0, "optB86b-vdW": 14.0, "LDA": 15.4}, "breathing_mode_of_rigid_layers_per_cm": {"r²SCAN+rVV10": 22.5, "rev-vdW-DF2": 22.8, "optB86b-vdW": 22.8, "LDA": 23.6}, "gap_eV": {"r²SCAN+rVV10": 1.558, "rev-vdW-DF2": 0.974, "rev-vdW-DF2 with spin–orbit coupling": 0.954, "optB86b-vdW": 1.054, "LDA": 1.072, "HSE06": 1.922}, "valence_and_conduction_edges_against_the_vacuum_above_eV": {"r²SCAN+rVV10": [-6.165, -4.607], "rev-vdW-DF2": [-6.098, -5.123], "rev-vdW-DF2 with spin–orbit coupling": [-6.073, -5.12], "optB86b-vdW": [-6.078, -5.023], "LDA": [-6.005, -4.933], "HSE06": [-6.398, -4.477]}, "their_places": {"r²SCAN+rVV10": ["0.19 of the way from Γ to K, with 49% and 51% on the layers from the bottom", "Γ, with 34% and 66% on the layers from the bottom"], "rev-vdW-DF2 with spin–orbit coupling": ["0.22 of the way from Γ to K, with 48% and 52% on the layers from the bottom", "Γ, with 42% and 58% on the layers from the bottom"], "HSE06": ["0.19 of the way from Γ to K, with 50% and 50% on the layers from the bottom", "Γ, with 34% and 66% on the layers from the bottom"]}}, "bridge": {"sites": "midway between the hollows", "energy_over_the_first_hollow_meV_per_cell": {"r²SCAN+rVV10": 18.04, "LDA": 16.89, "HSE06-D3(BJ)": 22.58}, "spacing_A": {"r²SCAN+rVV10": 3.276, "LDA": 3.046}, "potential's_step_mV": {"r²SCAN+rVV10": -175.0, "LDA": -202.4, "HSE06-D3(BJ)": -182.2}, "upward_force_left_on_the_upper_layer_eV_per_A_per_cell": {"HSE06-D3(BJ)": -0.093}}, "eclipsed": {"sites": "AbbA AccA", "energy_over_the_first_hollow_meV_per_cell": {"r²SCAN+rVV10": 81.25, "LDA": 72.46, "HSE06-D3(BJ)": 125.16}, "spacing_A": {"r²SCAN+rVV10": 3.864, "rev-vdW-DF2": 3.754, "optB86b-vdW": 3.746, "LDA": 3.684}, "potential's_step_mV": {"r²SCAN+rVV10": -174.7, "rev-vdW-DF2": -233.1, "optB86b-vdW": -232.5, "LDA": -201.4, "HSE06-D3(BJ)": -182.1}, "upward_force_left_on_the_upper_layer_eV_per_A_per_cell": {"HSE06-D3(BJ)": -0.082}}}, "sliding_between_the_hollows": {"change_in_the_step_from_the_first_to_the_second_mV": {"r²SCAN+rVV10": -0.4, "rev-vdW-DF2": -0.5, "optB86b-vdW": -0.4, "LDA": -0.7, "HSE06-D3(BJ)": 0.1}, "half_the_change_in_polarisation_pC_per_m": {"r²SCAN+rVV10": 0.002, "rev-vdW-DF2": 0.002, "optB86b-vdW": 0.002, "LDA": 0.003, "HSE06-D3(BJ)": 0.0}, "methods_agree_on_that_change's_sign": "too small to tell", "methods_agree_on_the_lower_hollow": "no", "barrier_from_the_lower_hollow_meV_per_cell": {"r²SCAN+rVV10": 18.13, "LDA": 21.02}, "barrier_from_the_lower_hollow_meV_per_A2": {"r²SCAN+rVV10": 1.33, "LDA": 1.585}, "barrier_from_the_higher_hollow_meV_per_cell": {"r²SCAN+rVV10": 16.19, "LDA": 16.92}, "largest_shear_stress_out_of_the_lower_hollow_MPa": {"r²SCAN+rVV10": 274.0, "LDA": 381.0}}, "r²SCAN+rVV10_along_the_long_diagonal": {"shift_from_the_eclipsed_stacking_A": [0.0, 1.145, 2.29, 2.862, 3.435, 4.007, 4.58, 5.725], "energy_meV_per_cell": [81.25, 51.15, 0.0, 9.56, 18.04, 11.83, 1.94, 52.7], "spacing_A": [3.864, 3.557, 3.177, 3.231, 3.276, 3.204, 3.116, 3.565], "potential's_step_mV": [-174.7, -175.1, -174.4, -175.0, -175.0, -174.5, -174.8, -174.9]}, "r²SCAN+rVV10_structure_in_the_first_hollow": {"cell_A": [[3.435, -1.9832, 0.0], [3.435, 1.9832, 0.0], [0.0, 0.0, 28.0]], "fractional_positions": {"Se": "0.0000 0.0000 0.2540; 0.0000 0.0000 0.4464; 0.3333 0.3333 0.5599", "In": "0.3333 0.3333 0.3004; 0.3333 0.3333 0.3999; 0.0000 0.0000 0.6063; 0.0000 0.0000 0.7061", "S": "0.3333 0.3333 0.7460"}}, "run_times": ["r²SCAN+rVV10 relaxation in VASP, 8 runs (4 atoms): 128 to 451 s each on 8 vCPUs (AMD EPYC, Intel Xeon).", "r²SCAN+rVV10 relaxation in VASP, 7 runs (4 to 8 atoms): 197 to 754 s each on 16 vCPUs (AMD EPYC, Intel Xeon).", "r²SCAN+rVV10 relaxation in VASP, 6 runs (8 atoms): 572 to 1,224 s each on 32 vCPUs (AMD EPYC).", "r²SCAN+rVV10 single point and bands in VASP, 2 runs (8 atoms): 339 to 413 s each on 32 vCPUs (AMD EPYC).", "r²SCAN+rVV10 single points in VASP, 2 runs (8 atoms): 1,147 to 1,451 s each on 16 vCPUs (AMD EPYC).", "rev-vdW-DF2 relaxation in VASP, 13 runs (4 to 8 atoms): 41 to 340 s each on 8 vCPUs (AMD EPYC, Intel Xeon).", "rev-vdW-DF2 relaxation in VASP, 5 runs (8 atoms): 219 to 386 s each on 16 vCPUs (AMD EPYC, Intel Xeon).", "rev-vdW-DF2 single point and bands in VASP, 2 runs (8 atoms): 179 to 264 s each on 16 vCPUs (AMD EPYC, Intel Xeon).", "rev-vdW-DF2 single point and bands with spin–orbit coupling in VASP, 2 runs (8 atoms): 549 to 1,144 s each on 32 vCPUs (AMD EPYC).", "rev-vdW-DF2 single points in VASP, 2 runs (8 atoms): 686 to 736 s each on 8 vCPUs (AMD EPYC, Intel Xeon).", "optB86b-vdW relaxation in VASP, 13 runs (4 to 8 atoms): 50 to 596 s each on 8 vCPUs (AMD EPYC, Intel Xeon).", "optB86b-vdW relaxation in VASP, 5 runs (8 atoms): 294 to 729 s each on 16 vCPUs (AMD EPYC).", "optB86b-vdW single point and bands in VASP, 2 runs (8 atoms): 221 to 299 s each on 16 vCPUs (AMD EPYC, Intel Xeon).", "optB86b-vdW single points in VASP, 2 runs (8 atoms): 511 to 740 s each on 8 vCPUs (AMD EPYC).", "LDA relaxation in VASP, 13 runs (4 to 8 atoms): 33 to 378 s each on 8 vCPUs (AMD EPYC, Intel Xeon).", "LDA relaxation in VASP, 5 runs (8 atoms): 416 to 765 s each on 16 vCPUs (AMD EPYC, Intel Xeon).", "LDA single point and bands in VASP, 2 runs (8 atoms): 163 to 199 s each on 16 vCPUs (AMD EPYC, Intel Xeon).", "LDA single points in VASP, 2 runs (8 atoms): 511 to 694 s each on 8 vCPUs (AMD EPYC).", "HSE06-D3(BJ) single point in VASP, 4 runs (8 atoms): 890 to 1,921 s each on 32 vCPUs (AMD EPYC).", "r²SCAN+rVV10 single points with spin in VASP, 2 runs (8 atoms): 556 to 613 s each on 16 vCPUs (AMD EPYC).", "r²SCAN+rVV10 single points of the layers, together and alone, in VASP, 2 runs (8 atoms): 340 to 379 s each on 16 vCPUs (AMD EPYC, Intel Xeon)."]}